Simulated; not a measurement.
{"formula": "Ca2Ir", "space_group": "C2/m", "property": "plasma frequency and Fermi velocity", "method": {"name": "r²SCAN", "program": "The DFT code and BoltzTraP2 26.3.1", "known_error": "In our tests on 28 metals, its plasma frequencies missed the measured ones by 13% in the median and were mostly too high, most of all in the magnets Fe and FeSn, at 1.7 and 2.6 times the measured."}, "notes": ["BoltzTraP2 interpolated the bands from 357 irreducible k-points. The sums over the Fermi surface are at 300 K, without spin–orbit coupling. The plasma frequency is Drude's, unscreened. All electrons are taken to have one mean free path λ, which isn't calculated. Correlations that make electrons heavier are left out."], "structure": {"cell": {"a": 10.003, "b": 4.517, "c": 7.733, "beta": 117.42}, "sites": [["Ca", "4i", 0.095, 0, 0.3697], ["Ca", "4i", 0.3027, 0, 0.8926], ["Ir", "4i", 0.3918, 0, 0.3292]], "relaxed_in": "r²SCAN", "starting_structure": "a calculated one from the Alexandria database"}, "values": {"plasma_frequency_eV": 2.6, "rms_fermi_velocity_1e5_m_per_s": 4.95, "resistivity_times_mean_free_path_1e-16_ohm_m2": 37.3, "lowest_plasma_frequency_eV": 1.92, "highest_plasma_frequency_eV": 3.5, "resistivity_times_mean_free_path_along_best_axis_1e-16_ohm_m2": 21.7, "resistivity_times_mean_free_path_along_worst_axis_1e-16_ohm_m2": 64.2}, "ground_state": {"method": "r²SCAN", "program": "dft", "energy_above_hull_meV_per_atom": 44, "magnetic_order": "none"}, "notes_on_the_results": {"notes": ["The plasma frequency is 3.50 eV at 7° from [101], 2.08 at 9° from [10−1] and 1.92 along b, with a root mean square of 2.60. On their own k-mesh, these sums have 0.27 states per eV and atom at the Fermi level.", "The resistivity times λ is 21.7 × 10⁻¹⁶ Ω m² at 4° from [101], 53.0 at 12° from [10−1] and 64.2 along b, with a harmonic mean of 37.3."]}, "run_times": {"this_property": ["r²SCAN single point with band energies (6 atoms, 288 k-points, bands at 138 k-points): 35 s on 4 vCPUs (Intel Xeon).", "r²SCAN single point with band energies, 2 runs (6 atoms, 288 k-points): 5 s (bands at 357 k-points) and 6 s (bands at 320 k-points) on 16 vCPUs (AMD EPYC).", "BoltzTraP2, band interpolation and Boltzmann transport, 2 runs (6 atoms, 3 bands): 2 s (138 irreducible k-points) and 3 s (357 irreducible k-points) on 4 vCPUs (Intel Xeon).", "Together these used 5.6 vCPU-minutes."]}}